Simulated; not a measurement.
{"formula": "CaWO4", "space_group": "P2/c", "property": "refractive index and optical absorption", "method": {"name": "r²SCAN by independent particles, moved to HSE06's gap, without excitons, local fields, phonons or spin–orbit coupling", "program": "dft", "known_error": "In our tests on 54 crystals with direct gaps over 1.2 eV, it missed the refractive index measured below the gap by 3% on average, while Abbe numbers were about a quarter too high, and absorption near the edge was often only half the measured."}, "notes": ["If p, d or f levels of W form a band edge, spin–orbit coupling mixes them, which can brighten a weak or forbidden transition, though not one that parity forbids, and can shrink the spread between polarisations.", "The onsets share the error of HSE06's gap. In our tests on 35 oxides of early transition metals to which it gave over 4 eV, HSE06's gap was always wider than the measured one, mostly an edge of absorption, by 1.0 eV on average.", "Coordinates of k are in the reciprocal axes of the conventional cell.", "The remaining notes are on the crystal's structure and ground state.", "In a wide-gap oxide of Ti, V, Nb, Ta, Mo or W, the gap in r²SCAN is typically 0 to 15% below the measured edge of absorption, by our tests."], "caution": "The crystal's structure or ground state is in some doubt; see the notes after the results.", "structure": {"cell": {"a": 5.161, "b": 5.713, "c": 5.189, "beta": 94.28}, "sites": [["Ca", "2e", 0, 0.2209, 0.25], ["W", "2f", 0.5, 0.6844, 0.25], ["O", "4g", 0.2647, 0.1157, 0.6121], ["O", "4g", 0.2901, 0.4169, 0.0164]], "relaxed_in": "r²SCAN", "starting_structure": "a guess, made by putting other elements into another crystal's structure, and relaxing or resizing it with learned potentials"}, "values": {"refractive_index_at_long_wavelengths": 2.04, "electronic_permittivity": 4.15, "refractive_index_at_589_nm": 2.08, "refractive_index_at_589_nm_by_polarisation": {"along b": 2.04, "at 6° from c": 2.05, "nearly perpendicular to the bc plane": 2.16}, "birefringence_at_long_wavelengths": 0.105, "birefringence_at_589_nm": 0.114, "abbe_number": 32, "onset_of_direct_absorption_at_1_per_μm_eV": 5.14, "onset_above_band_gap_eV": 0.16, "onset_of_direct_absorption_at_10_per_μm_eV": 5.33, "direct_absorption_at_589_nm_per_μm": 0, "efficiency_of_an_ideal_solar_cell_0.5_μm_thick_by_direct_absorption_percent": 0.0}, "measured": ["Measured on CaWO4 (scheelite, I41/a): electronic permittivity 3.75 (along c).", "Measured on CaWO4 (I41/a): electronic permittivity 3.4 (in the basal plane).", "Measured on CaWO4 (scheelite, I41/a): refractive index 1.918 (at 589 nm).", "Measured on CaWO4 (I41/a): refractive index 1.918 (powder, at 589 nm, in the basal plane, grain immersion in white light).", "Measured on CaWO4 (I41/a): refractive index 1.92 (single crystal, at 589 nm, in the basal plane, 298 K).", "Measured on CaWO4 (scheelite, I41/a): refractive index 1.92 (at 589 nm, mean index).", "Measured on CaWO4 (scheelite): refractive index 1.918 (single crystal, in the basal plane, red light).", "Measured on CaWO4 (scheelite, I41/a): size of the birefringence 0.016 (single crystal, at 589 nm).", "Measured on CaWO4 (scheelite, I41/a): size of the birefringence 0.017 (at 589 nm)."], "ground_state": {"method": "r²SCAN", "program": "dft", "energy_above_hull_meV_per_atom": 33, "magnetic_order": "none"}, "notes_on_the_results": {"notes": ["Every transition is moved up by 1.13 eV, which makes the least direct gap 5.14 eV, as in HSE06. The band gap in HSE06 is 4.97 eV, and without phonons nothing is absorbed between the two.", "The transition across r²SCAN's least direct gap, at a point near k = (0, 0.3, 0), is weak: its Kane energy 2|p|²/m is 0.26 eV, as a mean over polarisations. The first transition at that point whose mean Kane energy is 1 eV or more lies 0.63 eV higher.", "Some polarisation reaches 1 per μm at 5.14 eV, and at 5.27 eV all of them do, a spread of 0.13 eV. The first polarisation lies at 19° from c and the last at 26° from a, 87° apart.", "Up to 12 eV, the mean ε₂, smoothed, has peaks of 5.5 at 6.3 eV, 7.4 at 6.9 eV and 4.9 at 10.4 eV.", "The remaining notes are on the crystal's structure and ground state.", "The crystal lies 33 meV per atom above another structure of this formula, a measured one (COD 9009627) in space group I4_1/a."]}, "run_times": {"this_property": ["HSE06 single point with band energies (12 atoms, 36 k-points, bands at 10 k-points): 17 s on 16 vCPUs (AMD EPYC).", "r²SCAN single point with independent-particle optics, 2 runs (12 atoms, 108 k-points): 13 s (1 k-point for the optics, 41 empty bands) and 3.3 min (55 empty bands) on 4 vCPUs (AMD EPYC).", "Together these used 19 vCPU-minutes."]}}